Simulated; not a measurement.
{"formula": "Nb2Ni9Pd", "space_group": "P4/mmm", "property": "magnetocrystalline anisotropy and orbital moments", "method": {"name": "r²SCAN with spin–orbit coupling, in the projected form, by second variation, summed by tetrahedra", "program": "dft", "known_error": "On 20 ferromagnetic metals in our tests, given their measured structures and orders, it had the measured easy direction for 16 and the anisotropy constant within a factor of two for 10, but another order can reverse its sign. r²SCAN has no unique form for spins that can tilt. On 60 random magnets with small cells, in the DFT code but with smearing, older PAW data and coarser k-meshes, the spin–orbit part in its multicollinear form, which we trust less, differed from the projected form's by a median of 21%, and had the other sign for 6. In the projected form, second variation came within 10% of self-consistent runs for 56 of the 58 of those that had both."}, "notes": ["The anisotropy is for 0 K, and includes the dipolar energy. We haven't tested the orbital moments against measurements."], "caution": "The crystal's structure or ground state is in some doubt; see the notes after the results.", "structure": {"cell": {"a": 3.629, "c": 10.859}, "sites": [["Nb", "2g", 0, 0, 0.3263], ["Ni", "1c", 0.5, 0.5, 0], ["Ni", "2e", 0, 0.5, 0.5], ["Ni", "2h", 0.5, 0.5, 0.3364], ["Ni", "4i", 0, 0.5, 0.1699], ["Pd", "1a", 0, 0, 0]], "relaxed_in": "r²SCAN", "starting_structure": "a calculated one from the Alexandria database"}, "values": {"anisotropy_constant_MJ_per_m3": 0.14, "anisotropy_energy_meV_per_magnetic_atom": 0.12, "easy_axis": "a", "hard_axis": "c", "direction_is_clear_of_the_k_point_error": true, "orbital_moments_μB": {"spins along a": {"Ni1": 0.045}, "spins along b": {"Ni1": 0.037}}}, "ground_state": {"method": "r²SCAN", "program": "dft", "energy_above_hull_meV_per_atom": 84, "magnetic_order": "antiferromagnetic"}, "notes_on_the_results": {"notes": ["In the calculated order, spins are opposed in half of the Ni1–Ni1 pairs at 3.63 Å and in all at 5.13 Å. An element's sites are numbered as they come in the structure. The real crystal's pattern can be another.", "Spin–orbit coupling is added to the collinear state by second variation. In r²SCAN the spin moments within atomic spheres are Ni1 ±0.65 μB.", "The easiest direction is a. Spins along b cost 0.121 meV per magnetic atom more, and along c, the hardest, 0.132. The barrier between the first two is K = 0.135 MJ/m³, to within about 0.011 from the k-points and how they are summed. The order has less symmetry than the crystal, and this is for the domain whose spins are reversed by the shortest step along b and kept by that along a.", "In meV per magnetic atom, the energy along b less that along a is made of +0.107 from spin–orbit coupling in second variation with smearing, +0.011 from removing the smearing and +0.002 from the dipolar fields between the atoms (without a sample's shape). Half the change in each element's spin–orbit energy is Nb −0.003, Ni +0.111, Pd +0.001. That splits what two elements cause together equally between them, and would add up to the first part if second order were exact.", "Orbital moments are means over a site's atoms, projected on orthogonalised (Löwdin) atomic orbitals, in second variation, and positive where parallel to the atom's spin.", "The dipolar part is summed over the spin density of the run without spin–orbit coupling. It leaves out each atom's field on itself, taking an atom to be all the points that lie nearest to it.", "In its projected form, r²SCAN sees the spin density only along the direction that is being tested, so a tilt of the spins away from that direction has no exchange field.", "The finest k-mesh has 1,200 points. The directions' energies are summed on it by tetrahedra, which have no smearing but converge more slowly with the k-mesh. The density, the spin and orbital moments and the elements' shares have a Gaussian smearing of 0.1 eV. The PAW data and the cutoff, of 528 eV, are the defaults of the DFT code.", "The remaining notes are on the crystal's structure and ground state.", "Only some starts reach its moments, and DFT often gives such a metal moments that the real one lacks, so this one's may not be real."]}, "run_times": {"this_property": ["r²SCAN single point (24 atoms, 150 k-points, spin-polarised): 90 s on 16 vCPUs (Intel Xeon).", "NumPy and SciPy, dipolar sum over the spin density: 15 s on 16 vCPUs (Intel Xeon).", "r²SCAN single point with force-theorem magnetic anisotropy, continued from the converged state (24 atoms, 150 k-points, 1,200-point k-mesh for the non-self-consistent bands, spin-polarised): 17 min on 16 vCPUs (Intel Xeon).", "Together these used 5.0 vCPU-hours."]}}